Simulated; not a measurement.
{"property": "segregation of a dopant, solute or vacancy to a planar fault", "host": "Rh", "host_structure": "fcc", "fault": "intrinsic stacking fault on (1 1 1)", "guest": "P on a site of Rh", "series": ["Guests on sites of Rh at the intrinsic stacking fault on (1 1 1) in fcc Rh"], "definition": "A segregation energy is that of the cell with the guest at a site, less that with it at the reference, 12.1 Å from the fault's middle. A negative one means that the fault binds the guest.", "method": "r²SCAN, with plane waves and PAW, in a fixed periodic cell of 132 sites, in which the faults lie 24 Å apart and the guest 9.3 Å from its images. The learned potential PET-MAD, which knows no charge, relaxed 15 starts, with the guest or its neighbours pushed off each site. r²SCAN relaxed every atom, from each ideal site, keeping each start's symmetry. The plane waves faded out smoothly about a cutoff of 450 eV, with Gaussian smearing of 0.2 eV, and energies are taken to zero width. It was relaxed on 4×4×1 k-points, and its energy is on 7×7×2. The DFT code's search for lower electronic states ran on each final structure, on the coarser mesh, and included magnetic ones. PBEsol and RPBE repeated the main sites as single points on r²SCAN's structures, at 360 and 360 eV. The structures were scaled by 0.995 for PBEsol and 1.014 for RPBE, which brings the pure host to that functional's own volume. There is no spin–orbit coupling, and no vibration or temperature. Neighbours are listed out to 3.28 Å, or to 1.22 times the nearest one's distance if that is more. As the guest left the centre of a far site, it was also pushed that way at each site where it had stayed at the centre, and relaxed again.", "known_errors": "No segregation energy has been checked directly. The changes that they imply in an intrinsic fault's energy missed their check against four measured alloys of Cu and Ag, with 5 to 10% of solute: all fell, as measured, but the median error was 75% (8 mJ/m²), and the three of Cu fell too far. Wider or longer cells, or denser k-meshes, moved the energies of ten substitutional solutes in nonmagnetic elemental metals by 0.005 eV (5%) on average, and at most by 0.02. Larger cells weren't tried in compounds. A search with three times the starts and no symmetry changed one of 13 cases drawn at random, none of them an interstitial, by over 0.01 eV. That was Ni in TiN, by 0.06, which can leave its site in several directions. A metal's expansion is an estimate, corrected by the finer mesh's stress and a guessed stiffness, and can differ by 0.05 Å from its relaxed structure's.", "segregation_energy_on_the_site_nearest_the_fault's_middle_eV": {"r2SCAN": -0.134, "PBEsol": -0.126, "RPBE": -0.13}, "agreement": "The methods agree on the sign. They span 0.008, or 6% of their mean size.", "sites": [{"height_ang": -1.11, "segregation_energy_eV": {"r2SCAN": -0.134, "PBEsol": -0.126, "RPBE": -0.13}, "r2SCAN": {"without_the_guest": {"stacking": "hexagonal", "neighbours_ang": "9 Rh at 2.687, 3 Rh at 2.702", "bader_charge_e": -0.01}, "neighbours_ang": "3 Rh at 2.474, 6 Rh at 2.671, 3 Rh at 2.877", "move_off_the_site_ang": 0.26, "bader_charge_e": -0.07, "segregation_on_the_coarser_mesh_eV": -0.174}}, {"height_ang": -3.3, "segregation_energy_eV": {"r2SCAN": -0.075, "PBEsol": -0.055, "RPBE": -0.066}, "r2SCAN": {"without_the_guest": {"stacking": "cubic", "neighbours_ang": "6 Rh at 2.684, 6 Rh at 2.688", "bader_charge_e": 0.01}, "neighbours_ang": "3 Rh at 2.468, 6 Rh at 2.668, 3 Rh at 2.879", "move_off_the_site_ang": 0.25, "bader_charge_e": -0.05, "segregation_on_the_coarser_mesh_eV": -0.076}}, {"height_ang": -5.49, "segregation_energy_eV": {"r2SCAN": 0.005}, "r2SCAN": {"without_the_guest": {"stacking": "cubic", "neighbours_ang": "3 Rh at 2.683, 9 Rh at 2.688", "bader_charge_e": 0.0}, "neighbours_ang": "3 Rh at 2.529, 6 Rh at 2.665, 3 Rh at 2.810", "move_off_the_site_ang": 0.16, "bader_charge_e": -0.08, "segregation_on_the_coarser_mesh_eV": 0.032}}, {"height_ang": -9.88, "segregation_energy_eV": {"r2SCAN": -0.013}, "r2SCAN": {"without_the_guest": {"stacking": "cubic", "neighbours_ang": "12 Rh at 2.688", "bader_charge_e": 0.0}, "neighbours_ang": "3 Rh at 2.533, 6 Rh at 2.663, 3 Rh at 2.809", "move_off_the_site_ang": 0.17, "bader_charge_e": -0.09, "segregation_on_the_coarser_mesh_eV": 0.003}}, {"height_ang": 12.07, "role": "the reference", "stands_at_eV": 0.0, "r2SCAN": {"without_the_guest": {"stacking": "cubic", "neighbours_ang": "12 Rh at 2.688", "bader_charge_e": 0.0}, "neighbours_ang": "3 Rh at 2.551, 6 Rh at 2.664, 3 Rh at 2.787", "move_off_the_site_ang": 0.14, "bader_charge_e": -0.09}}], "change_in_the_fault's_energy_for_each_percent_of_those_sites_mJ_per_m2": {"about": "It's an estimate for dilute guests spread at random, with no segregation. One part sums the energies on the 6 atomic planes of Rh nearest the fault, and is uncertain by about 2.0, from the reference alone. The other is from the fault's own stress, as each per cent changes the lattice by −0.038%, taken as alike along all axes.", "r2SCAN": -9.9, "its_parts": {"from_the_sites": -10.4, "from_the_lattice": 0.6}}, "relaxation_volume_at_the_reference_from_the_cell's_pressure_r2SCAN_ang3": -1.6, "clean_fault_r2SCAN": {"energy_mJ_per_m2": 248, "expansion_along_the_normal_ang": 0.0, "volume_for_each_site_ang3": 13.73}, "perfect_crystal_r2SCAN": {"space_group": "Fm-3m (225)", "unstrained_cell_to_which_the_indices_refer": {"a_ang": 3.801, "b_ang": 3.801, "c_ang": 3.801, "alpha": 90.0, "beta": 90.0, "gamma": 90.0}, "bulk_modulus_at_fixed_shape_and_sites_GPa": 281}, "structures_r2SCAN": {"about": "The atoms are those nearest the guest, in Å from it, with z along the fault's normal.", "cell_ang": [[8.063, -4.655, 0.0], [0.0, 9.311, 0.0], [0.0, 0.0, 24.144]], "at_a_height_of_-1.11_ang": ["P 0.000 0.000 0.000", "Rh 1.345 0.777 1.926", "Rh 0.000 -1.554 1.926", "Rh -1.345 0.777 1.926", "Rh 1.320 2.307 -0.265", "Rh 2.658 -0.010 -0.265", "Rh -1.338 -2.297 -0.265", "Rh 1.338 -2.297 -0.265", "Rh -2.658 -0.010 -0.265", "Rh -1.320 2.307 -0.265", "Rh 1.329 0.767 -2.433", "Rh 0.000 -1.535 -2.433", "Rh -1.329 0.767 -2.433", "Rh -2.701 -1.559 1.960", "Rh 2.701 -1.559 1.960", "Rh 0.000 3.118 1.960", "Rh -2.689 -1.552 -2.452", "Rh 2.689 -1.553 -2.452", "Rh 0.000 3.105 -2.452", "Rh 0.000 0.000 4.149", "Rh 2.686 3.100 1.953", "Rh 4.027 0.776 1.953", "Rh -1.342 -3.876 1.953", "Rh 1.342 -3.876 1.953", "Rh -4.027 0.776 1.953", "Rh -2.686 3.100 1.953", "Rh 4.029 2.326 -0.253", "Rh 0.000 -4.653 -0.253", "Rh -4.029 2.326 -0.253", "Rh 2.690 3.101 -2.440"], "at_the_reference": ["P 0.000 0.000 0.000", "Rh 1.333 0.770 -2.034", "Rh 0.000 -1.540 -2.034", "Rh -1.333 0.770 -2.034", "Rh 1.328 2.304 0.149", "Rh 2.660 -0.002 0.149", "Rh -1.331 -2.302 0.149", "Rh 1.331 -2.302 0.149", "Rh -2.660 -0.002 0.149", "Rh -1.328 2.304 0.149", "Rh -1.329 -0.767 2.327", "Rh 1.329 -0.767 2.327", "Rh 0.000 1.534 2.327", "Rh -2.695 -1.556 -2.049", "Rh 2.695 -1.556 -2.049", "Rh 0.000 3.112 -2.049", "Rh 2.689 1.552 2.340", "Rh 0.000 -3.105 2.340", "Rh -2.689 1.552 2.340", "Rh -1.342 -0.775 -4.244", "Rh 1.342 -0.775 -4.244", "Rh 0.000 1.549 -4.244", "Rh 2.692 3.101 -2.047", "Rh 4.032 0.780 -2.047", "Rh -1.340 -3.882 -2.047", "Rh 1.340 -3.882 -2.047", "Rh -4.032 0.780 -2.047", "Rh -2.692 3.101 -2.047", "Rh 4.030 2.327 0.144", "Rh 0.000 -4.654 0.144"]}, "run_times": ["r²SCAN relaxation of the perfect crystal, in the DFT code (1 atoms): 13 s on 8 vCPUs (AMD EPYC).", "r²SCAN relaxation of a fault, with single points of it and of the perfect crystal, in the DFT code (11 atoms): 267 s on 16 vCPUs (AMD EPYC).", "a search of a guest's sites and forms on the learned potential PET-MAD (132 atoms): 93 s on 16 vCPUs (AMD EPYC).", "r²SCAN runs of the wide cell without a guest, in the DFT code, 2 runs (132 atoms): 100 to 260 s each on 16 vCPUs (AMD EPYC).", "r²SCAN relaxation and single point of a guest at one site, in the DFT code, 6 runs (132 atoms): 1,289 to 2,805 s each on 16 vCPUs (AMD EPYC, Intel Xeon).", "PBEsol search for the perfect crystal's volume, in the DFT code (1 atoms): 7 s on 8 vCPUs (AMD EPYC).", "PBEsol single points on r²SCAN's structures, in the DFT code, 3 runs (132 atoms): 742 to 1,255 s each on 16 vCPUs (AMD EPYC, Intel Xeon, Intel Xeon Platinum 8488C).", "RPBE search for the perfect crystal's volume, in the DFT code (1 atoms): 8 s on 8 vCPUs (AMD EPYC).", "RPBE single points on r²SCAN's structures, in the DFT code, 3 runs (132 atoms): 789 to 850 s each on 16 vCPUs (AMD EPYC, Intel Xeon, Intel Xeon 6975P-C)."]}